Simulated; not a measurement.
{"formula": "K2NaPu3O12", "space_group": "R-3m", "property": "magnetic ground state among collinear orders", "method": {"name": "r²SCAN+U (U = 1 eV on Pu)", "program": "dft", "known_error": "Our tests don't give its error for the magnetic order of a compound of Np or Pu, and it can choose the wrong order, or give one to a crystal that really has none."}, "notes": ["The moments are spins alone, and a site's is that within a sphere whose radius is about 0.4 of its atom's shortest bond.", "A label such as O1 counts that element's sites, in the structure's order.", "The values with spin–orbit coupling rest on a further run, with no atom moved and the spins started along c. All the others leave it out. A small change in an actinide's spin doesn't show that the coupling matters little.", "The moments on plutonium are the spins alone, without the orbital moment, which opposes the spin and is usually as large or larger. The real moments on plutonium, and their order, may be quite different, or they may vanish.", "With spin–orbit coupling a gap in r²SCAN+U is usually too narrow, so it needn't be nearer the real one than the gap without."], "caution": "Some of these results are doubtful; see the notes after them.", "values": {"magnetic_order": "ferrimagnetic", "kind_of_order_is_decided_in_this_method": false, "net_moment_μB_per_formula_unit": 1.0, "magnetisation_T": 0.04, "site_moments_μB": {"Pu": [1.03, -1.04], "O1": [-0.01, -0.1], "O2": [0.04, -0.05]}, "with_spin_orbit": {"sizes_of_spin_moments_μB": {"Pu": 0.99}, "net_spin_moment_μB_per_formula_unit": 0.97}, "without_it_on_the_same_k_points": {"sizes_of_spin_moments_μB": {"Pu": 1.03}, "net_spin_moment_μB_per_formula_unit": 1.0}, "list_of_orders": [{"order": "spins opposed in 2/3 of the Pu–Pu pairs at 3.94 Å, 1/3 at 5.88 Å and 2/3 at 6.83 Å", "energy_meV_per_magnetic_atom": -8.1}, {"order": "the ground state's order (spins opposed in 2/3 of the Pu–Pu pairs at 3.94 Å, 2/3 at 5.88 Å and 2/3 at 6.83 Å)", "energy_meV_per_magnetic_atom": -8.1}, {"order": "spins opposed in 2/3 of the Pu–Pu pairs at 3.94 Å, 1/3 at 5.88 Å and 1/3 at 6.83 Å", "energy_meV_per_magnetic_atom": -7.7}, {"order": "spins opposed in none of the Pu–Pu pairs at 3.94 Å, all at 5.88 Å and none at 6.83 Å", "energy_meV_per_magnetic_atom": -0.1}, {"order": "parallel spins", "energy_meV_per_magnetic_atom": 0}]}, "structure": {"cell": {"a": 7.889, "c": 16.263}, "sites": [["K", "6c", 0, 0, 0.3945], ["Na", "3a", 0, 0, 0], ["Pu", "9d", 0.5, 0, 0.5], ["O", "18h", 0.129, 0.871, 0.1411], ["O", "18h", 0.1364, 0.8636, 0.7265]], "relaxed_in": "r²SCAN+U (U = 1 eV on Pu)", "starting_structure": "a calculated one from the Alexandria database"}, "ground_state": {"method": "r²SCAN+U", "program": "dft", "energy_above_hull_meV_per_atom": 104}, "notes_on_the_results": {"notes": ["By their coarse meshes of k-points, the list's energies can be several meV off.", "The magnetic order is undecided, since the lowest states are too close to rank with confidence. One of them has opposed spins and no net moment, and the values are for another. Spins are opposed in 2/3 of the Pu–Pu pairs at 3.94 Å.", "This is the lowest state found from six collinear starts. The list's distances and energies, per Pu, are from rougher runs with fewer k-points, on the structure relaxed from parallel spins. With the full k-points, and relaxed only where that promised a gain, this state lies 8.1 meV per Pu below parallel spins. Relaxing this order promised next to no gain, so its structure is the one to which the parallel start relaxed. The list leaves out the state without moments, which lies at +919.", "The electrons with a U may settle in several states, and this is the lowest that a search found in this cell."]}}